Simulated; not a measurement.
{"series": "Added H atoms in amorphous Sn–Zn oxide (Sn:Zn = 1:2)", "what_changes": "the site", "about": "These values are gathered from the members' own records, and the series may have further members that aren't given here. A pair of members is compared in the methods that have both. The methods disagree on it if two put it in opposite orders, each by more than any stated margin, and it's otherwise too close to tell if one is within that margin. Signs are counted likewise. A percentage is null where the mean size is within the margin. Agreement between methods doesn't show that they're right.", "quantities": [{"quantity": "the level (+1/−1) from the conduction edge, in eV", "methods_and_checks": ["Plane-wave PAW DFT, in periodic amorphous cells of 52 to 72 metal atoms that a learned potential quenched and r²SCAN relaxed. r²SCAN found the structures, and the hybrids are single points there. DD-PBE0 has 1/ε∞ of exact exchange, and HISS is a double range-separated hybrid. \"HSE06, relaxed\" is no single point, but has each structure converged again in HSE06. At each charge DFT relaxed starting structures about the site, and for a full shell that stayed there a learned potential proposed more. The lowest form at the site was taken, which needn't be the lowest in the cell. Where hops were searched, it then settled, step by step, into any lower minimum that it reaches with its electrons kept, either over less than 0.2 eV or, if that minimum is no hop away, by a way no higher than its lowest hop. Values are for the settled form unless they say otherwise. H was searched throughout one sphere, of radius 3.5 Å about an O, so its forms lie at different places. At +1 it's a hydroxyl. At −1 it was searched as H⁻ on metal, and separately as a hydroxyl beside two electrons that metals trap within 4.2 Å of the H, and a level takes the lower of those in each method unless it says otherwise. That second search mostly began by drawing two metals together as the O between them made way, or by making room for a lone pair on any Sn, Sb or Ge. It had no learned potential, hops or settling, so how fast its form arises is unknown, and charge 0 wasn't started from it. A formation energy has the Fermi level at the conduction edge, counts O from ½O₂ and H from ½H₂ at rest, and has Kumagai and Oba's correction for a charge's images. A level (q/q′) is the Fermi level at which those charges tie. Levels are counted from the same method's conduction edge in the perfect cell, with its atoms at rest, so a negative one is in the gap and a positive one in the band. A site that has no such form, as one that traps nothing, has no value. A random sample of defects was repeated, across some tens of amorphous oxides of In or Sn with various other cations. From each method's conduction edge, 136 levels lay on average 0.53 eV higher in r²SCAN than in the RPA with G₀W₀'s edge, and 0.38 higher in HSE06 (20 and 14% of G₀W₀'s gap). DD-PBE0's and HISS's differed from the RPA's by 2 and 4% of it (root mean squares), though their gaps are 19 and 23% wider. None of those was a one-electron level, or that of a hydroxyl's own search. Shallow forms may ionise in a larger cell. Nothing that this method gives for defects in this film has been checked against measurements. Against six measured amorphous oxides with Sn or Mg, HSE06's gaps were on average 31% too narrow, and HISS's and DD-PBE0's 12 and 15% off (root mean squares). What follows is of the same method in oxides of In, Ga and Zn alone. We found no measured thermodynamic level or formation energy of this defect in an amorphous film, so those and their trends with composition are unchecked. r²SCAN and HSE06 make H a shallow donor in crystalline ZnO, In₂O₃ and β-Ga₂O₃, as H or muonium is observed to be, while DD-PBE0 and HISS put its (+1/−1) level 0.3 eV under β-Ga₂O₃'s conduction edge. In dense amorphous InGaZnO₄ each method makes the lowest H⁺ stabler than the lowest H⁻ up to the conduction edge, in all eight cells, and in HSE06 no neutral atom was stable at any of 58 sites, as measured carriers and muons imply. A hydroxyl beside two trapped electrons, which was searched after that check, is stabler than the cell's lowest H⁺ at the edge in one of them in DD-PBE0 and HISS, and in none in r²SCAN or HSE06. With no bar set, H⁻'s filled level there (at the 50 or so sites where it stood out from the valence band) was on average 27% shallower in HSE06 than a measured state that grows with H but may be OH's, and 3 to 6% deeper in HISS and DD-PBE0. Five of hydrogen's harmonic wavenumbers in crystalline ZnO and In₂O₃ were 5.3% from measured ones in r²SCAN (root mean square, with the stretches' anharmonicity taken out), which just misses our bar of 5%. HSE06's gap of amorphous InGaZnO₄ is 21% under measured ones, and DD-PBE0's and HISS's are 8 to 9% over."], "members": [{"member": "cell 1, site 118", "r²SCAN": 0.52, "HSE06": 0.29, "DD-PBE0": -0.09, "HISS": -0.08, "HSE06, relaxed": 0.24}, {"member": "cell 1, site 134", "r²SCAN": 0.47, "HSE06": 0.28, "DD-PBE0": -0.09, "HISS": -0.04}, {"member": "cell 1, site 77", "note": "Its trapped form is shallow in r²SCAN.", "r²SCAN": 0.7, "HSE06": 0.46, "DD-PBE0": 0.08, "HISS": 0.08, "HSE06, relaxed": 0.42}, {"member": "cell 2, site 151", "r²SCAN": 1.07, "HSE06": 0.82, "DD-PBE0": 0.45, "HISS": 0.45, "HSE06, relaxed": 0.78}, {"member": "cell 2, site 81", "note": "Its trapped form is shallow in r²SCAN.", "r²SCAN": 0.69, "HSE06": 0.55, "DD-PBE0": 0.2, "HISS": 0.35}, {"member": "cell 2, site 92", "note": "Its trapped form is shallow in r²SCAN.", "r²SCAN": 0.71, "HSE06": 0.55, "DD-PBE0": 0.19, "HISS": 0.34}, {"member": "cell 3, site 103", "note": "Its trapped form is shallow in r²SCAN.", "r²SCAN": 0.36, "HSE06": 0.17, "DD-PBE0": -0.19, "HISS": -0.12, "HSE06, relaxed": 0.14}, {"member": "cell 3, site 112", "r²SCAN": 0.81, "HSE06": 0.66, "DD-PBE0": 0.3, "HISS": 0.41, "HSE06, relaxed": 0.62}, {"member": "cell 3, site 86", "r²SCAN": 0.5, "HSE06": 0.4, "DD-PBE0": 0.04, "HISS": 0.17, "HSE06, relaxed": 0.35}, {"member": "cell 4, site 106", "note": "Its trapped form is shallow in r²SCAN.", "r²SCAN": 0.79, "HSE06": 0.6, "DD-PBE0": 0.23, "HISS": 0.25, "HSE06, relaxed": 0.55}, {"member": "cell 4, site 112", "note": "Its trapped form is shallow in r²SCAN.", "r²SCAN": 0.98, "HSE06": 0.81, "HISS": 0.43, "HSE06, relaxed": 0.77}, {"member": "cell 4, site 98", "note": "Its trapped form is shallow in r²SCAN.", "r²SCAN": 1.17, "HSE06": 0.99, "DD-PBE0": 0.64, "HISS": 0.73, "HSE06, relaxed": 0.92}, {"member": "cell 5, site 130", "r²SCAN": 0.57, "HSE06": 0.37, "DD-PBE0": 0.0, "HISS": 0.1, "HSE06, relaxed": 0.32}, {"member": "cell 5, site 136", "r²SCAN": 0.65, "HSE06": 0.48, "DD-PBE0": 0.12, "HISS": 0.32, "HSE06, relaxed": 0.43}, {"member": "cell 5, site 95", "note": "Its trapped form is shallow in r²SCAN.", "r²SCAN": 0.58, "HSE06": 0.46, "DD-PBE0": 0.11, "HISS": 0.31, "HSE06, relaxed": 0.39}, {"member": "cell 6, site 121", "r²SCAN": 0.8, "HSE06": 0.61, "DD-PBE0": 0.24, "HISS": 0.22, "HSE06, relaxed": 0.56}, {"member": "cell 6, site 147", "note": "Its trapped form is shallow in r²SCAN.", "r²SCAN": 0.73, "HSE06": 0.51, "DD-PBE0": 0.13, "HISS": 0.21, "HSE06, relaxed": 0.46}, {"member": "cell 6, site 82", "r²SCAN": 0.7, "HSE06": 0.53, "DD-PBE0": 0.17, "HISS": 0.25, "HSE06, relaxed": 0.48}]}, {"quantity": "the level (+1/−1) from the conduction edge once each charge has made the most downhill of its lowest few hops, if any, in eV", "methods_and_checks": ["Plane-wave PAW DFT, in periodic amorphous cells of 52 to 72 metal atoms that a learned potential quenched and r²SCAN relaxed. r²SCAN found the structures, and the hybrids are single points there. DD-PBE0 has 1/ε∞ of exact exchange, and HISS is a double range-separated hybrid. \"HSE06, relaxed\" is no single point, but has each structure converged again in HSE06. At each charge DFT relaxed starting structures about the site, and for a full shell that stayed there a learned potential proposed more. The lowest form at the site was taken, which needn't be the lowest in the cell. Where hops were searched, it then settled, step by step, into any lower minimum that it reaches with its electrons kept, either over less than 0.2 eV or, if that minimum is no hop away, by a way no higher than its lowest hop. Values are for the settled form unless they say otherwise. H was searched throughout one sphere, of radius 3.5 Å about an O, so its forms lie at different places. At +1 it's a hydroxyl. At −1 it was searched as H⁻ on metal, and separately as a hydroxyl beside two electrons that metals trap within 4.2 Å of the H, and a level takes the lower of those in each method unless it says otherwise. That second search mostly began by drawing two metals together as the O between them made way, or by making room for a lone pair on any Sn, Sb or Ge. It had no learned potential, hops or settling, so how fast its form arises is unknown, and charge 0 wasn't started from it. A formation energy has the Fermi level at the conduction edge, counts O from ½O₂ and H from ½H₂ at rest, and has Kumagai and Oba's correction for a charge's images. A level (q/q′) is the Fermi level at which those charges tie. Levels are counted from the same method's conduction edge in the perfect cell, with its atoms at rest, so a negative one is in the gap and a positive one in the band. A site that has no such form, as one that traps nothing, has no value. A random sample of defects was repeated, across some tens of amorphous oxides of In or Sn with various other cations. From each method's conduction edge, 136 levels lay on average 0.53 eV higher in r²SCAN than in the RPA with G₀W₀'s edge, and 0.38 higher in HSE06 (20 and 14% of G₀W₀'s gap). DD-PBE0's and HISS's differed from the RPA's by 2 and 4% of it (root mean squares), though their gaps are 19 and 23% wider. None of those was a one-electron level, or that of a hydroxyl's own search. Shallow forms may ionise in a larger cell. Nothing that this method gives for defects in this film has been checked against measurements. Against six measured amorphous oxides with Sn or Mg, HSE06's gaps were on average 31% too narrow, and HISS's and DD-PBE0's 12 and 15% off (root mean squares). What follows is of the same method in oxides of In, Ga and Zn alone. We found no measured thermodynamic level or formation energy of this defect in an amorphous film, so those and their trends with composition are unchecked. r²SCAN and HSE06 make H a shallow donor in crystalline ZnO, In₂O₃ and β-Ga₂O₃, as H or muonium is observed to be, while DD-PBE0 and HISS put its (+1/−1) level 0.3 eV under β-Ga₂O₃'s conduction edge. In dense amorphous InGaZnO₄ each method makes the lowest H⁺ stabler than the lowest H⁻ up to the conduction edge, in all eight cells, and in HSE06 no neutral atom was stable at any of 58 sites, as measured carriers and muons imply. A hydroxyl beside two trapped electrons, which was searched after that check, is stabler than the cell's lowest H⁺ at the edge in one of them in DD-PBE0 and HISS, and in none in r²SCAN or HSE06. With no bar set, H⁻'s filled level there (at the 50 or so sites where it stood out from the valence band) was on average 27% shallower in HSE06 than a measured state that grows with H but may be OH's, and 3 to 6% deeper in HISS and DD-PBE0. Five of hydrogen's harmonic wavenumbers in crystalline ZnO and In₂O₃ were 5.3% from measured ones in r²SCAN (root mean square, with the stretches' anharmonicity taken out), which just misses our bar of 5%. HSE06's gap of amorphous InGaZnO₄ is 21% under measured ones, and DD-PBE0's and HISS's are 8 to 9% over."], "members": [{"member": "cell 1, site 118", "r²SCAN": 0.59, "HSE06": 0.32, "DD-PBE0": -0.06, "HISS": -0.03, "HSE06, relaxed": 0.27}, {"member": "cell 1, site 134", "r²SCAN": 0.47, "HSE06": 0.28, "DD-PBE0": -0.09, "HISS": -0.04}, {"member": "cell 1, site 77", "note": "Its trapped form is shallow in r²SCAN.", "r²SCAN": 0.7, "HSE06": 0.46, "DD-PBE0": 0.08, "HISS": 0.08, "HSE06, relaxed": 0.42}, {"member": "cell 2, site 151", "r²SCAN": 1.07, "HSE06": 0.82, "DD-PBE0": 0.45, "HISS": 0.45, "HSE06, relaxed": 0.78}, {"member": "cell 2, site 81", "note": "Its trapped form is shallow in r²SCAN.", "r²SCAN": 0.73, "HSE06": 0.56, "DD-PBE0": 0.21, "HISS": 0.14}, {"member": "cell 2, site 92", "note": "Its trapped form is shallow in r²SCAN.", "r²SCAN": 0.71, "HSE06": 0.55, "DD-PBE0": 0.19, "HISS": 0.34}, {"member": "cell 3, site 103", "note": "Its trapped form is shallow in r²SCAN.", "r²SCAN": 0.36, "HSE06": 0.17, "DD-PBE0": -0.19, "HISS": -0.12, "HSE06, relaxed": 0.14}, {"member": "cell 3, site 112", "r²SCAN": 0.81, "HSE06": 0.66, "DD-PBE0": 0.3, "HISS": 0.41, "HSE06, relaxed": 0.62}, {"member": "cell 3, site 86", "r²SCAN": 0.5, "HSE06": 0.4, "DD-PBE0": 0.04, "HISS": 0.17, "HSE06, relaxed": 0.35}, {"member": "cell 4, site 106", "note": "Its trapped form is shallow in r²SCAN.", "r²SCAN": 0.79, "HSE06": 0.6, "DD-PBE0": 0.23, "HISS": 0.25, "HSE06, relaxed": 0.55}, {"member": "cell 4, site 112", "note": "Its trapped form is shallow in r²SCAN.", "r²SCAN": 0.98, "HSE06": 0.81, "HISS": 0.43, "HSE06, relaxed": 0.77}, {"member": "cell 4, site 98", "note": "Its trapped form is shallow in r²SCAN.", "r²SCAN": 1.17, "HSE06": 0.99, "DD-PBE0": 0.64, "HISS": 0.73, "HSE06, relaxed": 0.92}, {"member": "cell 5, site 130", "r²SCAN": 0.57, "HSE06": 0.37, "DD-PBE0": 0.0, "HISS": 0.1, "HSE06, relaxed": 0.32}, {"member": "cell 5, site 136", "r²SCAN": 0.65, "HSE06": 0.48, "DD-PBE0": 0.12, "HISS": 0.32, "HSE06, relaxed": 0.43}, {"member": "cell 5, site 95", "note": "Its trapped form is shallow in r²SCAN.", "r²SCAN": 0.58, "HSE06": 0.46, "DD-PBE0": 0.11, "HISS": 0.31, "HSE06, relaxed": 0.39}, {"member": "cell 6, site 121", "r²SCAN": 0.8, "HSE06": 0.61, "DD-PBE0": 0.24, "HISS": 0.22, "HSE06, relaxed": 0.56}, {"member": "cell 6, site 147", "note": "Its trapped form is shallow in r²SCAN.", "r²SCAN": 0.89, "HSE06": 0.7, "DD-PBE0": 0.33, "HISS": 0.39, "HSE06, relaxed": 0.65}, {"member": "cell 6, site 82", "r²SCAN": 0.74, "HSE06": 0.59, "DD-PBE0": 0.22, "HISS": 0.29, "HSE06, relaxed": 0.53}]}, {"quantity": "the formation energy at charge +1, in eV", "methods_and_checks": ["Plane-wave PAW DFT, in periodic amorphous cells of 52 to 72 metal atoms that a learned potential quenched and r²SCAN relaxed. r²SCAN found the structures, and the hybrids are single points there. DD-PBE0 has 1/ε∞ of exact exchange, and HISS is a double range-separated hybrid. \"HSE06, relaxed\" is no single point, but has each structure converged again in HSE06. At each charge DFT relaxed starting structures about the site, and for a full shell that stayed there a learned potential proposed more. The lowest form at the site was taken, which needn't be the lowest in the cell. Where hops were searched, it then settled, step by step, into any lower minimum that it reaches with its electrons kept, either over less than 0.2 eV or, if that minimum is no hop away, by a way no higher than its lowest hop. Values are for the settled form unless they say otherwise. H was searched throughout one sphere, of radius 3.5 Å about an O, so its forms lie at different places. At +1 it's a hydroxyl. At −1 it was searched as H⁻ on metal, and separately as a hydroxyl beside two electrons that metals trap within 4.2 Å of the H, and a level takes the lower of those in each method unless it says otherwise. That second search mostly began by drawing two metals together as the O between them made way, or by making room for a lone pair on any Sn, Sb or Ge. It had no learned potential, hops or settling, so how fast its form arises is unknown, and charge 0 wasn't started from it. A formation energy has the Fermi level at the conduction edge, counts O from ½O₂ and H from ½H₂ at rest, and has Kumagai and Oba's correction for a charge's images. A level (q/q′) is the Fermi level at which those charges tie. Levels are counted from the same method's conduction edge in the perfect cell, with its atoms at rest, so a negative one is in the gap and a positive one in the band. A site that has no such form, as one that traps nothing, has no value. A random sample of defects was repeated, across some tens of amorphous oxides of In or Sn with various other cations. From each method's conduction edge, 136 levels lay on average 0.53 eV higher in r²SCAN than in the RPA with G₀W₀'s edge, and 0.38 higher in HSE06 (20 and 14% of G₀W₀'s gap). DD-PBE0's and HISS's differed from the RPA's by 2 and 4% of it (root mean squares), though their gaps are 19 and 23% wider. None of those was a one-electron level, or that of a hydroxyl's own search. Shallow forms may ionise in a larger cell. Nothing that this method gives for defects in this film has been checked against measurements. Against six measured amorphous oxides with Sn or Mg, HSE06's gaps were on average 31% too narrow, and HISS's and DD-PBE0's 12 and 15% off (root mean squares). What follows is of the same method in oxides of In, Ga and Zn alone. We found no measured thermodynamic level or formation energy of this defect in an amorphous film, so those and their trends with composition are unchecked. r²SCAN and HSE06 make H a shallow donor in crystalline ZnO, In₂O₃ and β-Ga₂O₃, as H or muonium is observed to be, while DD-PBE0 and HISS put its (+1/−1) level 0.3 eV under β-Ga₂O₃'s conduction edge. In dense amorphous InGaZnO₄ each method makes the lowest H⁺ stabler than the lowest H⁻ up to the conduction edge, in all eight cells, and in HSE06 no neutral atom was stable at any of 58 sites, as measured carriers and muons imply. A hydroxyl beside two trapped electrons, which was searched after that check, is stabler than the cell's lowest H⁺ at the edge in one of them in DD-PBE0 and HISS, and in none in r²SCAN or HSE06. With no bar set, H⁻'s filled level there (at the 50 or so sites where it stood out from the valence band) was on average 27% shallower in HSE06 than a measured state that grows with H but may be OH's, and 3 to 6% deeper in HISS and DD-PBE0. Five of hydrogen's harmonic wavenumbers in crystalline ZnO and In₂O₃ were 5.3% from measured ones in r²SCAN (root mean square, with the stretches' anharmonicity taken out), which just misses our bar of 5%. HSE06's gap of amorphous InGaZnO₄ is 21% under measured ones, and DD-PBE0's and HISS's are 8 to 9% over."], "members": [{"member": "cell 1, site 118", "note": "Its own metals are Zn3.", "r²SCAN": -0.87, "HSE06": -0.71, "DD-PBE0": -0.34, "HISS": -0.36, "HSE06, relaxed": -0.66}, {"member": "cell 1, site 134", "note": "Its own metals are SnZn2.", "r²SCAN": -0.67, "HSE06": -0.42, "DD-PBE0": -0.05, "HISS": -0.06, "HSE06, relaxed": -0.38}, {"member": "cell 1, site 77", "note": "Its own metals are SnZn.", "r²SCAN": -1.33, "HSE06": -1.21, "DD-PBE0": -0.84, "HISS": -0.95, "HSE06, relaxed": -1.16}, {"member": "cell 2, site 151", "note": "Its own metals are Sn2Zn.", "r²SCAN": -1.26, "HSE06": -1.07, "DD-PBE0": -0.71, "HISS": -0.75, "HSE06, relaxed": -1.02}, {"member": "cell 2, site 81", "note": "Its own metals are Sn2.", "r²SCAN": -0.85, "HSE06": -0.68, "DD-PBE0": -0.3, "HISS": -0.29, "HSE06, relaxed": -0.63}, {"member": "cell 2, site 92", "note": "Its own metals are Sn2Zn.", "r²SCAN": -0.92, "HSE06": -0.82, "DD-PBE0": -0.47, "HISS": -0.65, "HSE06, relaxed": -0.75}, {"member": "cell 3, site 103", "note": "Its own metals are SnZn2.", "r²SCAN": -0.6, "HSE06": -0.42, "DD-PBE0": -0.04, "HISS": -0.06, "HSE06, relaxed": -0.39}, {"member": "cell 3, site 112", "note": "Its own metals are SnZn.", "r²SCAN": -0.71, "HSE06": -0.6, "DD-PBE0": -0.25, "HISS": -0.36, "HSE06, relaxed": -0.55}, {"member": "cell 3, site 86", "note": "Its own metals are SnZn2.", "r²SCAN": -1.05, "HSE06": -1.01, "DD-PBE0": -0.66, "HISS": -0.82, "HSE06, relaxed": -0.96}, {"member": "cell 4, site 106", "note": "Its own metals are SnZn.", "r²SCAN": -0.96, "HSE06": -0.79, "DD-PBE0": -0.42, "HISS": -0.42, "HSE06, relaxed": -0.74}, {"member": "cell 4, site 112", "note": "Its own metals are SnZn2.", "r²SCAN": -1.05, "HSE06": -0.93, "DD-PBE0": -0.57, "HISS": -0.55, "HSE06, relaxed": -0.91}, {"member": "cell 4, site 98", "note": "Its own metals are SnZn2.", "r²SCAN": -1.12, "HSE06": -0.98, "DD-PBE0": -0.62, "HISS": -0.66, "HSE06, relaxed": -0.93}, {"member": "cell 5, site 130", "note": "Its own metals are SnZn2.", "r²SCAN": -0.88, "HSE06": -0.68, "DD-PBE0": -0.32, "HISS": -0.4, "HSE06, relaxed": -0.63}, {"member": "cell 5, site 136", "note": "Its own metals are SnZn.", "r²SCAN": -0.97, "HSE06": -0.79, "DD-PBE0": -0.42, "HISS": -0.51, "HSE06, relaxed": -0.74}, {"member": "cell 5, site 95", "note": "Its own metals are SnZn.", "r²SCAN": -0.78, "HSE06": -0.61, "DD-PBE0": -0.25, "HISS": -0.34, "HSE06, relaxed": -0.58}, {"member": "cell 6, site 121", "note": "Its own metals are Zn3.", "r²SCAN": -0.99, "HSE06": -0.83, "DD-PBE0": -0.46, "HISS": -0.5, "HSE06, relaxed": -0.77}, {"member": "cell 6, site 147", "note": "Its own metals are SnZn2.", "r²SCAN": -0.73, "HSE06": -0.54, "DD-PBE0": -0.16, "HISS": -0.21, "HSE06, relaxed": -0.49}, {"member": "cell 6, site 82", "note": "Its own metals are SnZn2.", "r²SCAN": -0.87, "HSE06": -0.63, "DD-PBE0": -0.25, "HISS": -0.24, "HSE06, relaxed": -0.57}], "agreement": {"margin": 0.05, "all methods": {"on_each_member's_sign": {"agree": 16, "disagree": 0, "too_close_to_tell": 2}, "on_each_pair's_order": {"agree": 115, "disagree": 7, "too_close_to_tell": 31}}, "HSE06 against r²SCAN": {"on_each_member's_sign": {"agree": 18, "disagree": 0}, "on_each_pair's_order": {"agree": 128, "disagree": 0, "too_close_to_tell": 25}, "mean_difference": 0.161, "mean_absolute_difference_as_percent_of_the_mean_size": 17.4, "mean_absolute_difference_in_changes_between_members_as_percent_of_their_mean_size": 25.2}, "DD-PBE0 against r²SCAN": {"on_each_member's_sign": {"agree": 16, "disagree": 0, "too_close_to_tell": 2}, "on_each_pair's_order": {"agree": 125, "disagree": 0, "too_close_to_tell": 28}, "mean_difference": 0.527, "mean_absolute_difference_as_percent_of_the_mean_size": 57.1, "mean_absolute_difference_in_changes_between_members_as_percent_of_their_mean_size": 28.9}, "HISS against r²SCAN": {"on_each_member's_sign": {"agree": 18, "disagree": 0}, "on_each_pair's_order": {"agree": 117, "disagree": 7, "too_close_to_tell": 29}, "mean_difference": 0.471, "mean_absolute_difference_as_percent_of_the_mean_size": 51.1, "mean_absolute_difference_in_changes_between_members_as_percent_of_their_mean_size": 52.6}, "HSE06, relaxed against r²SCAN": {"on_each_member's_sign": {"agree": 18, "disagree": 0}, "on_each_pair's_order": {"agree": 126, "disagree": 0, "too_close_to_tell": 27}, "mean_difference": 0.208, "mean_absolute_difference_as_percent_of_the_mean_size": 22.6, "mean_absolute_difference_in_changes_between_members_as_percent_of_their_mean_size": 25.7}}}, {"quantity": "the formation energy at charge −1, in eV", "methods_and_checks": ["Plane-wave PAW DFT, in periodic amorphous cells of 52 to 72 metal atoms that a learned potential quenched and r²SCAN relaxed. r²SCAN found the structures, and the hybrids are single points there. DD-PBE0 has 1/ε∞ of exact exchange, and HISS is a double range-separated hybrid. \"HSE06, relaxed\" is no single point, but has each structure converged again in HSE06. At each charge DFT relaxed starting structures about the site, and for a full shell that stayed there a learned potential proposed more. The lowest form at the site was taken, which needn't be the lowest in the cell. Where hops were searched, it then settled, step by step, into any lower minimum that it reaches with its electrons kept, either over less than 0.2 eV or, if that minimum is no hop away, by a way no higher than its lowest hop. Values are for the settled form unless they say otherwise. H was searched throughout one sphere, of radius 3.5 Å about an O, so its forms lie at different places. At +1 it's a hydroxyl. At −1 it was searched as H⁻ on metal, and separately as a hydroxyl beside two electrons that metals trap within 4.2 Å of the H, and a level takes the lower of those in each method unless it says otherwise. That second search mostly began by drawing two metals together as the O between them made way, or by making room for a lone pair on any Sn, Sb or Ge. It had no learned potential, hops or settling, so how fast its form arises is unknown, and charge 0 wasn't started from it. A formation energy has the Fermi level at the conduction edge, counts O from ½O₂ and H from ½H₂ at rest, and has Kumagai and Oba's correction for a charge's images. A level (q/q′) is the Fermi level at which those charges tie. Levels are counted from the same method's conduction edge in the perfect cell, with its atoms at rest, so a negative one is in the gap and a positive one in the band. A site that has no such form, as one that traps nothing, has no value. A random sample of defects was repeated, across some tens of amorphous oxides of In or Sn with various other cations. From each method's conduction edge, 136 levels lay on average 0.53 eV higher in r²SCAN than in the RPA with G₀W₀'s edge, and 0.38 higher in HSE06 (20 and 14% of G₀W₀'s gap). DD-PBE0's and HISS's differed from the RPA's by 2 and 4% of it (root mean squares), though their gaps are 19 and 23% wider. None of those was a one-electron level, or that of a hydroxyl's own search. Shallow forms may ionise in a larger cell. Nothing that this method gives for defects in this film has been checked against measurements. Against six measured amorphous oxides with Sn or Mg, HSE06's gaps were on average 31% too narrow, and HISS's and DD-PBE0's 12 and 15% off (root mean squares). What follows is of the same method in oxides of In, Ga and Zn alone. We found no measured thermodynamic level or formation energy of this defect in an amorphous film, so those and their trends with composition are unchecked. r²SCAN and HSE06 make H a shallow donor in crystalline ZnO, In₂O₃ and β-Ga₂O₃, as H or muonium is observed to be, while DD-PBE0 and HISS put its (+1/−1) level 0.3 eV under β-Ga₂O₃'s conduction edge. In dense amorphous InGaZnO₄ each method makes the lowest H⁺ stabler than the lowest H⁻ up to the conduction edge, in all eight cells, and in HSE06 no neutral atom was stable at any of 58 sites, as measured carriers and muons imply. A hydroxyl beside two trapped electrons, which was searched after that check, is stabler than the cell's lowest H⁺ at the edge in one of them in DD-PBE0 and HISS, and in none in r²SCAN or HSE06. With no bar set, H⁻'s filled level there (at the 50 or so sites where it stood out from the valence band) was on average 27% shallower in HSE06 than a measured state that grows with H but may be OH's, and 3 to 6% deeper in HISS and DD-PBE0. Five of hydrogen's harmonic wavenumbers in crystalline ZnO and In₂O₃ were 5.3% from measured ones in r²SCAN (root mean square, with the stretches' anharmonicity taken out), which just misses our bar of 5%. HSE06's gap of amorphous InGaZnO₄ is 21% under measured ones, and DD-PBE0's and HISS's are 8 to 9% over."], "members": [{"member": "cell 1, site 118", "r²SCAN": 0.18, "HSE06": -0.13, "DD-PBE0": -0.52, "HISS": -0.53, "HSE06, relaxed": -0.18}, {"member": "cell 1, site 134", "r²SCAN": 0.27, "HSE06": 0.13, "DD-PBE0": -0.23, "HISS": -0.14}, {"member": "cell 1, site 77", "note": "Its trapped form is shallow in r²SCAN.", "r²SCAN": 0.07, "HSE06": -0.28, "DD-PBE0": -0.67, "HISS": -0.79, "HSE06, relaxed": -0.32}, {"member": "cell 2, site 151", "r²SCAN": 0.87, "HSE06": 0.58, "DD-PBE0": 0.19, "HISS": 0.15, "HSE06, relaxed": 0.55}, {"member": "cell 2, site 81", "note": "Its trapped form is shallow in r²SCAN.", "r²SCAN": 0.53, "HSE06": 0.42, "DD-PBE0": 0.1, "HISS": 0.41}, {"member": "cell 2, site 92", "note": "Its trapped form is shallow in r²SCAN.", "r²SCAN": 0.5, "HSE06": 0.28, "DD-PBE0": -0.09, "HISS": 0.03}, {"member": "cell 3, site 103", "note": "Its trapped form is shallow in r²SCAN.", "r²SCAN": 0.13, "HSE06": -0.07, "DD-PBE0": -0.43, "HISS": -0.3, "HSE06, relaxed": -0.11}, {"member": "cell 3, site 112", "r²SCAN": 0.91, "HSE06": 0.72, "DD-PBE0": 0.35, "HISS": 0.47, "HSE06, relaxed": 0.68}, {"member": "cell 3, site 86", "r²SCAN": -0.05, "HSE06": -0.22, "DD-PBE0": -0.59, "HISS": -0.47, "HSE06, relaxed": -0.26}, {"member": "cell 4, site 106", "note": "Its trapped form is shallow in r²SCAN.", "r²SCAN": 0.62, "HSE06": 0.42, "DD-PBE0": 0.04, "HISS": 0.07, "HSE06, relaxed": 0.36}, {"member": "cell 4, site 112", "note": "Its trapped form is shallow in r²SCAN.", "r²SCAN": 0.91, "HSE06": 0.69, "DD-PBE0": 0.31, "HISS": 0.31, "HSE06, relaxed": 0.63}, {"member": "cell 4, site 98", "note": "Its trapped form is shallow in r²SCAN.", "r²SCAN": 1.22, "HSE06": 1.01, "DD-PBE0": 0.66, "HISS": 0.79, "HSE06, relaxed": 0.9}, {"member": "cell 5, site 130", "r²SCAN": 0.27, "HSE06": 0.07, "DD-PBE0": -0.31, "HISS": -0.2, "HSE06, relaxed": 0.01}, {"member": "cell 5, site 136", "r²SCAN": 0.32, "HSE06": 0.17, "DD-PBE0": -0.18, "HISS": 0.13, "HSE06, relaxed": 0.12}, {"member": "cell 5, site 95", "note": "Its trapped form is shallow in r²SCAN.", "r²SCAN": 0.37, "HSE06": 0.31, "DD-PBE0": -0.03, "HISS": 0.27, "HSE06, relaxed": 0.2}, {"member": "cell 6, site 121", "r²SCAN": 0.61, "HSE06": 0.4, "DD-PBE0": 0.02, "HISS": -0.05, "HSE06, relaxed": 0.35}, {"member": "cell 6, site 147", "note": "Its trapped form is shallow in r²SCAN.", "r²SCAN": 0.73, "HSE06": 0.48, "DD-PBE0": 0.11, "HISS": 0.21, "HSE06, relaxed": 0.43}, {"member": "cell 6, site 82", "r²SCAN": 0.53, "DD-PBE0": 0.09, "HISS": 0.27, "HSE06, relaxed": 0.38}]}, {"quantity": "the level (+1/−1) from the conduction edge with H⁻ alone at −1, in eV", "methods_and_checks": ["Plane-wave PAW DFT, in periodic amorphous cells of 52 to 72 metal atoms that a learned potential quenched and r²SCAN relaxed. r²SCAN found the structures, and the hybrids are single points there. DD-PBE0 has 1/ε∞ of exact exchange, and HISS is a double range-separated hybrid. \"HSE06, relaxed\" is no single point, but has each structure converged again in HSE06. At each charge DFT relaxed starting structures about the site, and for a full shell that stayed there a learned potential proposed more. The lowest form at the site was taken, which needn't be the lowest in the cell. Where hops were searched, it then settled, step by step, into any lower minimum that it reaches with its electrons kept, either over less than 0.2 eV or, if that minimum is no hop away, by a way no higher than its lowest hop. Values are for the settled form unless they say otherwise. H was searched throughout one sphere, of radius 3.5 Å about an O, so its forms lie at different places. At +1 it's a hydroxyl. At −1 it was searched as H⁻ on metal, and separately as a hydroxyl beside two electrons that metals trap within 4.2 Å of the H, and a level takes the lower of those in each method unless it says otherwise. That second search mostly began by drawing two metals together as the O between them made way, or by making room for a lone pair on any Sn, Sb or Ge. It had no learned potential, hops or settling, so how fast its form arises is unknown, and charge 0 wasn't started from it. A formation energy has the Fermi level at the conduction edge, counts O from ½O₂ and H from ½H₂ at rest, and has Kumagai and Oba's correction for a charge's images. A level (q/q′) is the Fermi level at which those charges tie. Levels are counted from the same method's conduction edge in the perfect cell, with its atoms at rest, so a negative one is in the gap and a positive one in the band. A site that has no such form, as one that traps nothing, has no value. A random sample of defects was repeated, across some tens of amorphous oxides of In or Sn with various other cations. From each method's conduction edge, 136 levels lay on average 0.53 eV higher in r²SCAN than in the RPA with G₀W₀'s edge, and 0.38 higher in HSE06 (20 and 14% of G₀W₀'s gap). DD-PBE0's and HISS's differed from the RPA's by 2 and 4% of it (root mean squares), though their gaps are 19 and 23% wider. None of those was a one-electron level, or that of a hydroxyl's own search. Shallow forms may ionise in a larger cell. Nothing that this method gives for defects in this film has been checked against measurements. Against six measured amorphous oxides with Sn or Mg, HSE06's gaps were on average 31% too narrow, and HISS's and DD-PBE0's 12 and 15% off (root mean squares). What follows is of the same method in oxides of In, Ga and Zn alone. We found no measured thermodynamic level or formation energy of this defect in an amorphous film, so those and their trends with composition are unchecked. r²SCAN and HSE06 make H a shallow donor in crystalline ZnO, In₂O₃ and β-Ga₂O₃, as H or muonium is observed to be, while DD-PBE0 and HISS put its (+1/−1) level 0.3 eV under β-Ga₂O₃'s conduction edge. In dense amorphous InGaZnO₄ each method makes the lowest H⁺ stabler than the lowest H⁻ up to the conduction edge, in all eight cells, and in HSE06 no neutral atom was stable at any of 58 sites, as measured carriers and muons imply. A hydroxyl beside two trapped electrons, which was searched after that check, is stabler than the cell's lowest H⁺ at the edge in one of them in DD-PBE0 and HISS, and in none in r²SCAN or HSE06. With no bar set, H⁻'s filled level there (at the 50 or so sites where it stood out from the valence band) was on average 27% shallower in HSE06 than a measured state that grows with H but may be OH's, and 3 to 6% deeper in HISS and DD-PBE0. Five of hydrogen's harmonic wavenumbers in crystalline ZnO and In₂O₃ were 5.3% from measured ones in r²SCAN (root mean square, with the stretches' anharmonicity taken out), which just misses our bar of 5%. HSE06's gap of amorphous InGaZnO₄ is 21% under measured ones, and DD-PBE0's and HISS's are 8 to 9% over."], "members": [{"member": "cell 1, site 118", "r²SCAN": 0.89, "HSE06": 0.73, "DD-PBE0": 0.35, "HISS": 0.33, "HSE06, relaxed": 0.69}, {"member": "cell 1, site 134", "r²SCAN": 0.55, "HSE06": 0.4, "DD-PBE0": 0.03, "HISS": 0.09, "HSE06, relaxed": 0.35}, {"member": "cell 1, site 77", "r²SCAN": 1.26, "HSE06": 1.15, "DD-PBE0": 0.78, "HISS": 0.85, "HSE06, relaxed": 1.11}, {"member": "cell 2, site 151", "r²SCAN": 1.33, "HSE06": 1.19, "DD-PBE0": 0.82, "HISS": 0.88, "HSE06, relaxed": 1.15}, {"member": "cell 2, site 81", "r²SCAN": 1.03, "HSE06": 0.87, "DD-PBE0": 0.48, "HISS": 0.47, "HSE06, relaxed": 0.81}, {"member": "cell 2, site 92", "r²SCAN": 1.26, "HSE06": 1.12, "DD-PBE0": 0.76, "HISS": 0.82, "HSE06, relaxed": 1.07}, {"member": "cell 3, site 103", "r²SCAN": 0.74, "HSE06": 0.57, "DD-PBE0": 0.19, "HISS": 0.16, "HSE06, relaxed": 0.54}, {"member": "cell 3, site 112", "r²SCAN": 1.27, "HSE06": 1.16, "DD-PBE0": 0.79, "HISS": 0.86, "HSE06, relaxed": 1.11}, {"member": "cell 3, site 86", "r²SCAN": 0.98, "HSE06": 0.93, "DD-PBE0": 0.57, "HISS": 0.67, "HSE06, relaxed": 0.89}, {"member": "cell 4, site 106", "r²SCAN": 0.96, "HSE06": 0.82, "HSE06, relaxed": 0.78}, {"member": "cell 4, site 112", "r²SCAN": 1.02, "HSE06": 0.87, "DD-PBE0": 0.5, "HISS": 0.47, "HSE06, relaxed": 0.83}, {"member": "cell 4, site 98", "note": "Its trapped form is shallow in r²SCAN.", "r²SCAN": 1.53, "HSE06": 1.39, "DD-PBE0": 1.01, "HISS": 1.03, "HSE06, relaxed": 1.34}, {"member": "cell 5, site 130", "r²SCAN": 0.76, "HSE06": 0.63, "DD-PBE0": 0.25, "HISS": 0.32, "HSE06, relaxed": 0.57}, {"member": "cell 5, site 136", "r²SCAN": 1.07, "HSE06": 0.87, "DD-PBE0": 0.49, "HISS": 0.56, "HSE06, relaxed": 0.82}, {"member": "cell 5, site 95", "r²SCAN": 0.9, "HSE06": 0.74, "DD-PBE0": 0.36, "HISS": 0.4, "HSE06, relaxed": 0.69}, {"member": "cell 6, site 121", "r²SCAN": 0.8, "HSE06": 0.63, "DD-PBE0": 0.25, "HISS": 0.22, "HSE06, relaxed": 0.59}, {"member": "cell 6, site 147", "r²SCAN": 1.0, "HSE06": 0.89, "DD-PBE0": 0.51, "HISS": 0.54, "HSE06, relaxed": 0.83}, {"member": "cell 6, site 82", "r²SCAN": 1.03, "HSE06": 0.82, "DD-PBE0": 0.43, "HISS": 0.39, "HSE06, relaxed": 0.76}]}, {"quantity": "the formation energy at charge −1 with H⁻ alone, in eV", "methods_and_checks": ["Plane-wave PAW DFT, in periodic amorphous cells of 52 to 72 metal atoms that a learned potential quenched and r²SCAN relaxed. r²SCAN found the structures, and the hybrids are single points there. DD-PBE0 has 1/ε∞ of exact exchange, and HISS is a double range-separated hybrid. \"HSE06, relaxed\" is no single point, but has each structure converged again in HSE06. At each charge DFT relaxed starting structures about the site, and for a full shell that stayed there a learned potential proposed more. The lowest form at the site was taken, which needn't be the lowest in the cell. Where hops were searched, it then settled, step by step, into any lower minimum that it reaches with its electrons kept, either over less than 0.2 eV or, if that minimum is no hop away, by a way no higher than its lowest hop. Values are for the settled form unless they say otherwise. H was searched throughout one sphere, of radius 3.5 Å about an O, so its forms lie at different places. At +1 it's a hydroxyl. At −1 it was searched as H⁻ on metal, and separately as a hydroxyl beside two electrons that metals trap within 4.2 Å of the H, and a level takes the lower of those in each method unless it says otherwise. That second search mostly began by drawing two metals together as the O between them made way, or by making room for a lone pair on any Sn, Sb or Ge. It had no learned potential, hops or settling, so how fast its form arises is unknown, and charge 0 wasn't started from it. A formation energy has the Fermi level at the conduction edge, counts O from ½O₂ and H from ½H₂ at rest, and has Kumagai and Oba's correction for a charge's images. A level (q/q′) is the Fermi level at which those charges tie. Levels are counted from the same method's conduction edge in the perfect cell, with its atoms at rest, so a negative one is in the gap and a positive one in the band. A site that has no such form, as one that traps nothing, has no value. A random sample of defects was repeated, across some tens of amorphous oxides of In or Sn with various other cations. From each method's conduction edge, 136 levels lay on average 0.53 eV higher in r²SCAN than in the RPA with G₀W₀'s edge, and 0.38 higher in HSE06 (20 and 14% of G₀W₀'s gap). DD-PBE0's and HISS's differed from the RPA's by 2 and 4% of it (root mean squares), though their gaps are 19 and 23% wider. None of those was a one-electron level, or that of a hydroxyl's own search. Shallow forms may ionise in a larger cell. Nothing that this method gives for defects in this film has been checked against measurements. Against six measured amorphous oxides with Sn or Mg, HSE06's gaps were on average 31% too narrow, and HISS's and DD-PBE0's 12 and 15% off (root mean squares). What follows is of the same method in oxides of In, Ga and Zn alone. We found no measured thermodynamic level or formation energy of this defect in an amorphous film, so those and their trends with composition are unchecked. r²SCAN and HSE06 make H a shallow donor in crystalline ZnO, In₂O₃ and β-Ga₂O₃, as H or muonium is observed to be, while DD-PBE0 and HISS put its (+1/−1) level 0.3 eV under β-Ga₂O₃'s conduction edge. In dense amorphous InGaZnO₄ each method makes the lowest H⁺ stabler than the lowest H⁻ up to the conduction edge, in all eight cells, and in HSE06 no neutral atom was stable at any of 58 sites, as measured carriers and muons imply. A hydroxyl beside two trapped electrons, which was searched after that check, is stabler than the cell's lowest H⁺ at the edge in one of them in DD-PBE0 and HISS, and in none in r²SCAN or HSE06. With no bar set, H⁻'s filled level there (at the 50 or so sites where it stood out from the valence band) was on average 27% shallower in HSE06 than a measured state that grows with H but may be OH's, and 3 to 6% deeper in HISS and DD-PBE0. Five of hydrogen's harmonic wavenumbers in crystalline ZnO and In₂O₃ were 5.3% from measured ones in r²SCAN (root mean square, with the stretches' anharmonicity taken out), which just misses our bar of 5%. HSE06's gap of amorphous InGaZnO₄ is 21% under measured ones, and DD-PBE0's and HISS's are 8 to 9% over."], "members": [{"member": "cell 1, site 118", "note": "Its own metals are Zn2.", "r²SCAN": 0.92, "HSE06": 0.75, "DD-PBE0": 0.36, "HISS": 0.3, "HSE06, relaxed": 0.71}, {"member": "cell 1, site 134", "note": "Its own metals are Zn2.", "r²SCAN": 0.42, "HSE06": 0.38, "DD-PBE0": 0.01, "HISS": 0.12, "HSE06, relaxed": 0.32}, {"member": "cell 1, site 77", "note": "Its own metals are Zn2.", "r²SCAN": 1.19, "HSE06": 1.1, "DD-PBE0": 0.72, "HISS": 0.74, "HSE06, relaxed": 1.06}, {"member": "cell 2, site 151", "note": "Its own metals are Zn2.", "r²SCAN": 1.4, "HSE06": 1.32, "DD-PBE0": 0.94, "HISS": 1.01, "HSE06, relaxed": 1.27}, {"member": "cell 2, site 81", "note": "Its own metals are Zn2.", "r²SCAN": 1.22, "HSE06": 1.06, "DD-PBE0": 0.67, "HISS": 0.64, "HSE06, relaxed": 1.0}, {"member": "cell 2, site 92", "note": "Its own metals are SnZn.", "r²SCAN": 1.6, "HSE06": 1.43, "DD-PBE0": 1.04, "HISS": 0.99, "HSE06, relaxed": 1.39}, {"member": "cell 3, site 103", "note": "Its own metals are SnZn.", "r²SCAN": 0.89, "HSE06": 0.72, "DD-PBE0": 0.33, "HISS": 0.27, "HSE06, relaxed": 0.69}, {"member": "cell 3, site 112", "note": "Its own metals are SnZn.", "r²SCAN": 1.83, "HSE06": 1.72, "DD-PBE0": 1.33, "HISS": 1.37, "HSE06, relaxed": 1.67}, {"member": "cell 3, site 86", "note": "Its own metals are Zn2.", "r²SCAN": 0.91, "HSE06": 0.86, "DD-PBE0": 0.47, "HISS": 0.52, "HSE06, relaxed": 0.81}, {"member": "cell 4, site 106", "note": "Its own metals are SnZn.", "r²SCAN": 0.96, "HSE06": 0.85, "DD-PBE0": 0.47, "HISS": 0.47, "HSE06, relaxed": 0.81}, {"member": "cell 4, site 112", "note": "Its own metals are Zn3.", "r²SCAN": 0.98, "HSE06": 0.82, "DD-PBE0": 0.43, "HISS": 0.38, "HSE06, relaxed": 0.76}, {"member": "cell 4, site 98", "note": "Its own metals are Zn3. Its trapped form is shallow in r²SCAN.", "r²SCAN": 1.94, "HSE06": 1.8, "DD-PBE0": 1.41, "HISS": 1.4, "HSE06, relaxed": 1.75}, {"member": "cell 5, site 130", "note": "Its own metals are Zn2.", "r²SCAN": 0.65, "HSE06": 0.57, "DD-PBE0": 0.19, "HISS": 0.24, "HSE06, relaxed": 0.52}, {"member": "cell 5, site 136", "note": "Its own metals are Sn.", "r²SCAN": 1.16, "HSE06": 0.95, "DD-PBE0": 0.56, "HISS": 0.61, "HSE06, relaxed": 0.89}, {"member": "cell 5, site 95", "note": "Its own metals are Zn2.", "r²SCAN": 1.02, "HSE06": 0.86, "DD-PBE0": 0.47, "HISS": 0.47, "HSE06, relaxed": 0.81}, {"member": "cell 6, site 121", "note": "Its own metals are Zn3.", "r²SCAN": 0.61, "DD-PBE0": 0.04, "HISS": -0.05, "HSE06, relaxed": 0.4}, {"member": "cell 6, site 147", "note": "Its own metals are SnZn.", "r²SCAN": 1.28, "HSE06": 1.24, "DD-PBE0": 0.87, "HISS": 0.87, "HSE06, relaxed": 1.18}, {"member": "cell 6, site 82", "note": "Its own metals are Zn3.", "r²SCAN": 1.19, "HSE06": 1.0, "DD-PBE0": 0.61, "HISS": 0.55, "HSE06, relaxed": 0.94}]}, {"quantity": "the energy at charge −1 of the hydroxyl beside trapped electrons, over H⁻'s, in eV", "methods_and_checks": ["Plane-wave PAW DFT, in periodic amorphous cells of 52 to 72 metal atoms that a learned potential quenched and r²SCAN relaxed. r²SCAN found the structures, and the hybrids are single points there. DD-PBE0 has 1/ε∞ of exact exchange, and HISS is a double range-separated hybrid. \"HSE06, relaxed\" is no single point, but has each structure converged again in HSE06. At each charge DFT relaxed starting structures about the site, and for a full shell that stayed there a learned potential proposed more. The lowest form at the site was taken, which needn't be the lowest in the cell. Where hops were searched, it then settled, step by step, into any lower minimum that it reaches with its electrons kept, either over less than 0.2 eV or, if that minimum is no hop away, by a way no higher than its lowest hop. Values are for the settled form unless they say otherwise. H was searched throughout one sphere, of radius 3.5 Å about an O, so its forms lie at different places. At +1 it's a hydroxyl. At −1 it was searched as H⁻ on metal, and separately as a hydroxyl beside two electrons that metals trap within 4.2 Å of the H, and a level takes the lower of those in each method unless it says otherwise. That second search mostly began by drawing two metals together as the O between them made way, or by making room for a lone pair on any Sn, Sb or Ge. It had no learned potential, hops or settling, so how fast its form arises is unknown, and charge 0 wasn't started from it. A formation energy has the Fermi level at the conduction edge, counts O from ½O₂ and H from ½H₂ at rest, and has Kumagai and Oba's correction for a charge's images. A level (q/q′) is the Fermi level at which those charges tie. Levels are counted from the same method's conduction edge in the perfect cell, with its atoms at rest, so a negative one is in the gap and a positive one in the band. A site that has no such form, as one that traps nothing, has no value. A random sample of defects was repeated, across some tens of amorphous oxides of In or Sn with various other cations. From each method's conduction edge, 136 levels lay on average 0.53 eV higher in r²SCAN than in the RPA with G₀W₀'s edge, and 0.38 higher in HSE06 (20 and 14% of G₀W₀'s gap). DD-PBE0's and HISS's differed from the RPA's by 2 and 4% of it (root mean squares), though their gaps are 19 and 23% wider. None of those was a one-electron level, or that of a hydroxyl's own search. Shallow forms may ionise in a larger cell. Nothing that this method gives for defects in this film has been checked against measurements. Against six measured amorphous oxides with Sn or Mg, HSE06's gaps were on average 31% too narrow, and HISS's and DD-PBE0's 12 and 15% off (root mean squares). What follows is of the same method in oxides of In, Ga and Zn alone. We found no measured thermodynamic level or formation energy of this defect in an amorphous film, so those and their trends with composition are unchecked. r²SCAN and HSE06 make H a shallow donor in crystalline ZnO, In₂O₃ and β-Ga₂O₃, as H or muonium is observed to be, while DD-PBE0 and HISS put its (+1/−1) level 0.3 eV under β-Ga₂O₃'s conduction edge. In dense amorphous InGaZnO₄ each method makes the lowest H⁺ stabler than the lowest H⁻ up to the conduction edge, in all eight cells, and in HSE06 no neutral atom was stable at any of 58 sites, as measured carriers and muons imply. A hydroxyl beside two trapped electrons, which was searched after that check, is stabler than the cell's lowest H⁺ at the edge in one of them in DD-PBE0 and HISS, and in none in r²SCAN or HSE06. With no bar set, H⁻'s filled level there (at the 50 or so sites where it stood out from the valence band) was on average 27% shallower in HSE06 than a measured state that grows with H but may be OH's, and 3 to 6% deeper in HISS and DD-PBE0. Five of hydrogen's harmonic wavenumbers in crystalline ZnO and In₂O₃ were 5.3% from measured ones in r²SCAN (root mean square, with the stretches' anharmonicity taken out), which just misses our bar of 5%. HSE06's gap of amorphous InGaZnO₄ is 21% under measured ones, and DD-PBE0's and HISS's are 8 to 9% over."], "members": [{"member": "cell 1, site 118", "r²SCAN": -0.74, "HSE06": -0.88, "DD-PBE0": -0.88, "HISS": -0.83, "HSE06, relaxed": -0.89}, {"member": "cell 1, site 134", "r²SCAN": -0.15, "HSE06": -0.24, "DD-PBE0": -0.24, "HISS": -0.25}, {"member": "cell 1, site 77", "note": "Its trapped form is shallow in r²SCAN.", "r²SCAN": -1.12, "HSE06": -1.38, "DD-PBE0": -1.39, "HISS": -1.53, "HSE06, relaxed": -1.38}, {"member": "cell 2, site 151", "r²SCAN": -0.53, "HSE06": -0.74, "DD-PBE0": -0.75, "HISS": -0.86, "HSE06, relaxed": -0.72}, {"member": "cell 2, site 81", "note": "Its trapped form is shallow in r²SCAN.", "r²SCAN": -0.69, "HSE06": -0.64, "DD-PBE0": -0.57, "HISS": -0.23}, {"member": "cell 2, site 92", "note": "Its trapped form is shallow in r²SCAN.", "r²SCAN": -1.1, "HSE06": -1.15, "DD-PBE0": -1.13, "HISS": -0.95}, {"member": "cell 3, site 103", "note": "Its trapped form is shallow in r²SCAN.", "r²SCAN": -0.76, "HSE06": -0.79, "DD-PBE0": -0.76, "HISS": -0.57, "HSE06, relaxed": -0.79}, {"member": "cell 3, site 112", "r²SCAN": -0.92, "HSE06": -1.0, "DD-PBE0": -0.98, "HISS": -0.9, "HSE06, relaxed": -0.99}, {"member": "cell 3, site 86", "r²SCAN": -0.96, "HSE06": -1.07, "DD-PBE0": -1.06, "HISS": -0.99, "HSE06, relaxed": -1.06}, {"member": "cell 4, site 106", "note": "Its trapped form is shallow in r²SCAN.", "r²SCAN": -0.34, "HSE06": -0.43, "DD-PBE0": -0.42, "HISS": -0.39, "HSE06, relaxed": -0.45}, {"member": "cell 4, site 112", "note": "Its trapped form is shallow in r²SCAN.", "r²SCAN": -0.07, "HSE06": -0.13, "DD-PBE0": -0.12, "HISS": -0.07, "HSE06, relaxed": -0.13}, {"member": "cell 4, site 98", "note": "Its trapped form is shallow in r²SCAN.", "r²SCAN": -0.73, "HSE06": -0.79, "DD-PBE0": -0.75, "HISS": -0.6, "HSE06, relaxed": -0.84}, {"member": "cell 5, site 130", "r²SCAN": -0.38, "HSE06": -0.5, "DD-PBE0": -0.5, "HISS": -0.45, "HSE06, relaxed": -0.51}, {"member": "cell 5, site 136", "r²SCAN": -0.84, "HSE06": -0.78, "DD-PBE0": -0.74, "HISS": -0.48, "HSE06, relaxed": -0.77}, {"member": "cell 5, site 95", "note": "Its trapped form is shallow in r²SCAN.", "r²SCAN": -0.65, "HSE06": -0.55, "DD-PBE0": -0.5, "HISS": -0.19, "HSE06, relaxed": -0.6}, {"member": "cell 6, site 121", "r²SCAN": 0.05, "HSE06": -0.04, "DD-PBE0": -0.02, "HISS": 0.13, "HSE06, relaxed": -0.05}, {"member": "cell 6, site 147", "note": "Its trapped form is shallow in r²SCAN.", "r²SCAN": -0.55, "HSE06": -0.77, "DD-PBE0": -0.76, "HISS": -0.66, "HSE06, relaxed": -0.76}, {"member": "cell 6, site 82", "r²SCAN": -0.66, "HSE06": -0.56, "DD-PBE0": -0.52, "HISS": -0.28, "HSE06, relaxed": -0.56}], "agreement": {"margin": 0.05, "all methods": {"on_each_member's_sign": {"agree": 17, "disagree": 0, "too_close_to_tell": 1}, "on_each_pair's_order": {"agree": 112, "disagree": 22, "too_close_to_tell": 19}}, "HSE06 against r²SCAN": {"on_each_member's_sign": {"agree": 17, "disagree": 0, "too_close_to_tell": 1}, "on_each_pair's_order": {"agree": 125, "disagree": 7, "too_close_to_tell": 21}, "mean_difference": -0.0722, "mean_absolute_difference_as_percent_of_the_mean_size": 17.1, "mean_absolute_difference_in_changes_between_members_as_percent_of_their_mean_size": 30.4}, "DD-PBE0 against r²SCAN": {"on_each_member's_sign": {"agree": 17, "disagree": 0, "too_close_to_tell": 1}, "on_each_pair's_order": {"agree": 124, "disagree": 7, "too_close_to_tell": 22}, "mean_difference": -0.0528, "mean_absolute_difference_as_percent_of_the_mean_size": 17.5, "mean_absolute_difference_in_changes_between_members_as_percent_of_their_mean_size": 36.3}, "HISS against r²SCAN": {"on_each_member's_sign": {"agree": 17, "disagree": 0, "too_close_to_tell": 1}, "on_each_pair's_order": {"agree": 112, "disagree": 22, "too_close_to_tell": 19}, "mean_difference": 0.0578, "mean_absolute_difference_as_percent_of_the_mean_size": 30.4, "mean_absolute_difference_in_changes_between_members_as_percent_of_their_mean_size": 73.3}, "HSE06, relaxed against r²SCAN": {"on_each_member's_sign": {"agree": 14, "disagree": 0, "too_close_to_tell": 1}, "on_each_pair's_order": {"agree": 87, "disagree": 6, "too_close_to_tell": 12}, "mean_difference": -0.0867, "mean_absolute_difference_as_percent_of_the_mean_size": 18.7, "mean_absolute_difference_in_changes_between_members_as_percent_of_their_mean_size": 31.8}}}, {"quantity": "the barrier of the lowest hop found at charge −1 (H moves among the metals), in eV", "methods_and_checks": ["Plane-wave PAW DFT, in periodic amorphous cells of 52 to 72 metal atoms that a learned potential quenched and r²SCAN relaxed. r²SCAN found the structures, and the hybrids are single points there. DD-PBE0 has 1/ε∞ of exact exchange, and HISS is a double range-separated hybrid. \"HSE06, relaxed\" is no single point, but has each structure converged again in HSE06. At each charge DFT relaxed starting structures about the site, and for a full shell that stayed there a learned potential proposed more. The lowest form at the site was taken, which needn't be the lowest in the cell. Where hops were searched, it then settled, step by step, into any lower minimum that it reaches with its electrons kept, either over less than 0.2 eV or, if that minimum is no hop away, by a way no higher than its lowest hop. Values are for the settled form unless they say otherwise. H was searched throughout one sphere, of radius 3.5 Å about an O, so its forms lie at different places. At +1 it's a hydroxyl. At −1 it was searched as H⁻ on metal, and separately as a hydroxyl beside two electrons that metals trap within 4.2 Å of the H, and a level takes the lower of those in each method unless it says otherwise. That second search mostly began by drawing two metals together as the O between them made way, or by making room for a lone pair on any Sn, Sb or Ge. It had no learned potential, hops or settling, so how fast its form arises is unknown, and charge 0 wasn't started from it. A hop moves an O or H by over 1.5 Å to another site, or changes what an H is bonded to. It keeps any trapped electrons at every minimum and saddle on its way, and in r²SCAN has a barrier back of at least 0.15 eV. Its barrier is r²SCAN's highest saddle over the start, with no zero-point energy or correction for images. Where it has several, those within 0.1 eV of that one were tested too, and some lower ones, as where its prefactor is large. Its rate adds the waiting time over any of them that lengthens the wait by a quarter or more in some method. An untested one may still be the slowest. A rate is along that one way, and counts no time in any minimum but the start. A hop's end may fall further. A single hop may be undone, so these aren't the activation energies of diffusion. A hop is a site's lowest of its sort in r²SCAN, even where the defect would sooner ionise. A site has no value where none of that sort was converged, and may have none where its search suggests a lower one, so those that have one needn't be typical. Nor has it one in a method in which the hop is shallow, with a filled level at its start or a counted saddle over the conduction edge or within 0.3 eV of it. A random sample of defects was repeated, across some tens of amorphous oxides of In or Sn with various other cations. Against the RPA at the same structures, 227 barriers differed by 14% of their mean in r²SCAN, 8% in HSE06, 7% in DD-PBE0 and 18% in HISS (root mean squares). On average r²SCAN's were 7% lower, and HISS's 7% higher. The following tests are of the same methods in amorphous In–Ga–Zn oxides, and not in this film. Converged again in cells eight times as large, in r²SCAN at the lower cutoff, 61 barriers moved by 0.10 eV (root mean square; 12% of their mean), and most where the defect rearranges the film widely. Nine more had saddles whose filled level lay over r²SCAN's conduction edge or within 0.3 eV of it, and at least four of those ionised. Even with their electrons kept at the defect, the nine fell by 25% on average (17% in HSE06 at those structures), and two by over 75%. Nothing that this method gives for defects in this film has been checked against measurements. Against six measured amorphous oxides with Sn or Mg, HSE06's gaps were on average 31% too narrow, and HISS's and DD-PBE0's 12 and 15% off (root mean squares). What follows is of the same method in oxides of In, Ga and Zn alone. We found no measurement of single hops in a film, or of H⁻'s, so only H⁺'s long-range diffusion was tested. For H⁺ in crystalline In₂O₃, HSE06's diffusivity at 450 °C was 6 times the measured one, within our bar of 30 times, but its activation energy was 44% (0.21 eV) too high, which misses our bar of 25%. In amorphous InGaZnO₄, HSE06's diffusivity (a geometric mean of eight cells) was off from four measured ones by a factor of 12 (from the logarithms' root mean square), within the bar of 30, being about 12 times too low at 100 °C and 19 times too high at 400. Its activation energy was 54% (0.44 eV) over the slope through those four, which misses the bar of 25%, and the other methods' were 46 to 68% over. The search was widened after the first comparison, in which HSE06 had a factor of 14 and 61%. The four are from one study, by way of a later paper's figure, of films rich in H whose ratio we took to be 1:1:1, and don't lie on one line: deuterium's slope up to 200 °C is 0.89 eV, and H's from 300 °C is 1.29. In crystalline ZnO, where we set no bar as measured slopes disagree, HSE06's diffusivity at 300 °C was about 85 times two measured ones, which traps may lower. Models of films' anneals and transistors' drift that were built on like calculations have missed their tests against measurements."], "members": [{"member": "cell 1, site 118", "note": "Its own metals are Zn2.", "r²SCAN": 0.8, "HSE06": 0.85, "DD-PBE0": 0.85, "HISS": 0.93, "HSE06, relaxed": 0.85}, {"member": "cell 1, site 134", "note": "Its own metals are Zn2.", "r²SCAN": 1.65, "HSE06": 1.59, "DD-PBE0": 1.58, "HISS": 1.47, "HSE06, relaxed": 1.6}, {"member": "cell 1, site 77", "note": "Its own metals are Zn2.", "r²SCAN": 0.4, "HSE06": 0.36, "DD-PBE0": 0.35, "HISS": 0.35, "HSE06, relaxed": 0.36}, {"member": "cell 2, site 151", "note": "Its own metals are Zn2.", "r²SCAN": 0.61, "HSE06": 0.52, "DD-PBE0": 0.51, "HISS": 0.46, "HSE06, relaxed": 0.53}, {"member": "cell 2, site 81", "note": "Its own metals are Zn2.", "r²SCAN": 1.09, "HSE06": 1.14, "DD-PBE0": 1.16, "HISS": 1.25, "HSE06, relaxed": 1.18}, {"member": "cell 2, site 92", "note": "Its own metals are SnZn.", "r²SCAN": 0.71, "HSE06": 0.81, "DD-PBE0": 0.84, "HISS": 1.09, "HSE06, relaxed": 0.79}, {"member": "cell 3, site 103", "note": "Its own metals are SnZn. In r²SCAN it would probably ionise first.", "r²SCAN": 1.19, "HSE06": 1.32, "DD-PBE0": 1.35, "HISS": 1.64, "HSE06, relaxed": 1.31}, {"member": "cell 3, site 112", "note": "Its own metals are SnZn.", "r²SCAN": 0.43, "HSE06": 0.4, "DD-PBE0": 0.41, "HISS": 0.46, "HSE06, relaxed": 0.41}, {"member": "cell 3, site 86", "note": "Its own metals are Zn2.", "r²SCAN": 0.91, "HSE06": 0.94, "DD-PBE0": 0.94, "HISS": 0.95, "HSE06, relaxed": 0.96}, {"member": "cell 4, site 106", "note": "Its own metals are SnZn. In r²SCAN it would probably ionise first.", "r²SCAN": 1.16, "HSE06": 1.21, "DD-PBE0": 1.23, "HISS": 1.32, "HSE06, relaxed": 1.21}, {"member": "cell 4, site 98", "note": "Its own metals are Zn3.", "HSE06": 0.61, "DD-PBE0": 0.63, "HISS": 0.75, "HSE06, relaxed": 0.61}, {"member": "cell 5, site 130", "note": "Its own metals are Zn2.", "r²SCAN": 0.89, "HSE06": 0.93, "DD-PBE0": 0.94, "HISS": 1.03, "HSE06, relaxed": 0.92}, {"member": "cell 5, site 136", "note": "Its own metals are Sn.", "r²SCAN": 0.65, "HSE06": 0.78, "DD-PBE0": 0.79, "HISS": 0.9, "HSE06, relaxed": 0.77}, {"member": "cell 5, site 95", "note": "Its own metals are Zn2.", "r²SCAN": 0.91, "HSE06": 0.95, "DD-PBE0": 0.96, "HISS": 1.06, "HSE06, relaxed": 0.95}, {"member": "cell 6, site 121", "note": "Its own metals are Zn3. In r²SCAN it would probably ionise first.", "r²SCAN": 1.53, "HSE06": 1.61, "DD-PBE0": 1.63, "HISS": 1.86, "HSE06, relaxed": 1.6}, {"member": "cell 6, site 147", "note": "Its own metals are SnZn.", "r²SCAN": 1.13, "HSE06": 1.13, "DD-PBE0": 1.14, "HISS": 1.29, "HSE06, relaxed": 1.13}], "agreement": {"margin": 0.05, "all methods": {"on_each_member's_sign": {"agree": 16, "disagree": 0}, "on_each_pair's_order": {"agree": 100, "disagree": 5, "too_close_to_tell": 15}}, "DD-PBE0 against HSE06": {"on_each_member's_sign": {"agree": 16, "disagree": 0}, "on_each_pair's_order": {"agree": 112, "disagree": 0, "too_close_to_tell": 8}, "mean_difference": 0.01, "mean_absolute_difference_as_percent_of_the_mean_size": 1.5, "mean_absolute_difference_in_changes_between_members_as_percent_of_their_mean_size": 3.4}, "HISS against HSE06": {"on_each_member's_sign": {"agree": 16, "disagree": 0}, "on_each_pair's_order": {"agree": 103, "disagree": 3, "too_close_to_tell": 14}, "mean_difference": 0.104, "mean_absolute_difference_as_percent_of_the_mean_size": 13.5, "mean_absolute_difference_in_changes_between_members_as_percent_of_their_mean_size": 30.3}, "HSE06, relaxed against HSE06": {"on_each_member's_sign": {"agree": 16, "disagree": 0}, "on_each_pair's_order": {"agree": 111, "disagree": 0, "too_close_to_tell": 9}, "mean_difference": 0.00187, "mean_absolute_difference_as_percent_of_the_mean_size": 1.0, "mean_absolute_difference_in_changes_between_members_as_percent_of_their_mean_size": 3.5}, "r²SCAN against HSE06": {"on_each_member's_sign": {"agree": 15, "disagree": 0}, "on_each_pair's_order": {"agree": 94, "disagree": 0, "too_close_to_tell": 11}, "mean_difference": -0.032, "mean_absolute_difference_as_percent_of_the_mean_size": 6.3, "mean_absolute_difference_in_changes_between_members_as_percent_of_their_mean_size": 17.3}}}, {"quantity": "the barrier of the lowest hop found at charge +1 (the proton moves to another O), in eV", "methods_and_checks": ["Plane-wave PAW DFT, in periodic amorphous cells of 52 to 72 metal atoms that a learned potential quenched and r²SCAN relaxed. r²SCAN found the structures, and the hybrids are single points there. DD-PBE0 has 1/ε∞ of exact exchange, and HISS is a double range-separated hybrid. \"HSE06, relaxed\" is no single point, but has each structure converged again in HSE06. At each charge DFT relaxed starting structures about the site, and for a full shell that stayed there a learned potential proposed more. The lowest form at the site was taken, which needn't be the lowest in the cell. Where hops were searched, it then settled, step by step, into any lower minimum that it reaches with its electrons kept, either over less than 0.2 eV or, if that minimum is no hop away, by a way no higher than its lowest hop. Values are for the settled form unless they say otherwise. H was searched throughout one sphere, of radius 3.5 Å about an O, so its forms lie at different places. At +1 it's a hydroxyl. At −1 it was searched as H⁻ on metal, and separately as a hydroxyl beside two electrons that metals trap within 4.2 Å of the H, and a level takes the lower of those in each method unless it says otherwise. That second search mostly began by drawing two metals together as the O between them made way, or by making room for a lone pair on any Sn, Sb or Ge. It had no learned potential, hops or settling, so how fast its form arises is unknown, and charge 0 wasn't started from it. A hop moves an O or H by over 1.5 Å to another site, or changes what an H is bonded to. It keeps any trapped electrons at every minimum and saddle on its way, and in r²SCAN has a barrier back of at least 0.15 eV. Its barrier is r²SCAN's highest saddle over the start, with no zero-point energy or correction for images. Where it has several, those within 0.1 eV of that one were tested too, and some lower ones, as where its prefactor is large. Its rate adds the waiting time over any of them that lengthens the wait by a quarter or more in some method. An untested one may still be the slowest. A rate is along that one way, and counts no time in any minimum but the start. A hop's end may fall further. A single hop may be undone, so these aren't the activation energies of diffusion. A hop is a site's lowest of its sort in r²SCAN, even where the defect would sooner ionise. A site has no value where none of that sort was converged, and may have none where its search suggests a lower one, so those that have one needn't be typical. Nor has it one in a method in which the hop is shallow, with a filled level at its start or a counted saddle over the conduction edge or within 0.3 eV of it. A random sample of defects was repeated, across some tens of amorphous oxides of In or Sn with various other cations. Against the RPA at the same structures, 227 barriers differed by 14% of their mean in r²SCAN, 8% in HSE06, 7% in DD-PBE0 and 18% in HISS (root mean squares). On average r²SCAN's were 7% lower, and HISS's 7% higher. The following tests are of the same methods in amorphous In–Ga–Zn oxides, and not in this film. Converged again in cells eight times as large, in r²SCAN at the lower cutoff, 61 barriers moved by 0.10 eV (root mean square; 12% of their mean), and most where the defect rearranges the film widely. Nine more had saddles whose filled level lay over r²SCAN's conduction edge or within 0.3 eV of it, and at least four of those ionised. Even with their electrons kept at the defect, the nine fell by 25% on average (17% in HSE06 at those structures), and two by over 75%. Nothing that this method gives for defects in this film has been checked against measurements. Against six measured amorphous oxides with Sn or Mg, HSE06's gaps were on average 31% too narrow, and HISS's and DD-PBE0's 12 and 15% off (root mean squares). What follows is of the same method in oxides of In, Ga and Zn alone. We found no measurement of single hops in a film, or of H⁻'s, so only H⁺'s long-range diffusion was tested. For H⁺ in crystalline In₂O₃, HSE06's diffusivity at 450 °C was 6 times the measured one, within our bar of 30 times, but its activation energy was 44% (0.21 eV) too high, which misses our bar of 25%. In amorphous InGaZnO₄, HSE06's diffusivity (a geometric mean of eight cells) was off from four measured ones by a factor of 12 (from the logarithms' root mean square), within the bar of 30, being about 12 times too low at 100 °C and 19 times too high at 400. Its activation energy was 54% (0.44 eV) over the slope through those four, which misses the bar of 25%, and the other methods' were 46 to 68% over. The search was widened after the first comparison, in which HSE06 had a factor of 14 and 61%. The four are from one study, by way of a later paper's figure, of films rich in H whose ratio we took to be 1:1:1, and don't lie on one line: deuterium's slope up to 200 °C is 0.89 eV, and H's from 300 °C is 1.29. In crystalline ZnO, where we set no bar as measured slopes disagree, HSE06's diffusivity at 300 °C was about 85 times two measured ones, which traps may lower. Models of films' anneals and transistors' drift that were built on like calculations have missed their tests against measurements."], "members": [{"member": "cell 1, site 134", "note": "Its own metals are SnZn2.", "r²SCAN": 0.55, "HSE06": 0.51, "DD-PBE0": 0.5, "HSE06, relaxed": 0.5}, {"member": "cell 1, site 77", "note": "Its own metals are SnZn.", "r²SCAN": 0.96, "HSE06": 1.04, "DD-PBE0": 1.06, "HISS": 1.24, "HSE06, relaxed": 1.04}, {"member": "cell 2, site 151", "note": "Its own metals are Sn2Zn.", "r²SCAN": 0.9, "HSE06": 0.89, "DD-PBE0": 0.9, "HISS": 0.9, "HSE06, relaxed": 0.89}, {"member": "cell 2, site 81", "note": "Its own metals are Sn2.", "r²SCAN": 0.3, "HSE06": 0.29, "DD-PBE0": 0.28, "HISS": 0.21, "HSE06, relaxed": 0.28}, {"member": "cell 2, site 92", "note": "Its own metals are Sn2Zn.", "r²SCAN": 0.27, "HSE06": 0.35, "DD-PBE0": 0.38, "HISS": 0.54, "HSE06, relaxed": 0.35}, {"member": "cell 3, site 103", "note": "Its own metals are SnZn2.", "r²SCAN": 0.31, "HSE06": 0.2, "DD-PBE0": 0.19, "HISS": 0.13, "HSE06, relaxed": 0.19}, {"member": "cell 3, site 112", "note": "Its own metals are SnZn.", "r²SCAN": 0.75, "HSE06": 0.87, "DD-PBE0": 0.9, "HISS": 1.1, "HSE06, relaxed": 0.87}, {"member": "cell 3, site 86", "note": "Its own metals are SnZn2.", "r²SCAN": 0.96, "HSE06": 1.18, "DD-PBE0": 1.21, "HISS": 1.41, "HSE06, relaxed": 1.18}, {"member": "cell 4, site 106", "note": "Its own metals are SnZn.", "r²SCAN": 0.38, "HSE06": 0.47, "DD-PBE0": 0.5, "HISS": 0.64, "HSE06, relaxed": 0.47}, {"member": "cell 4, site 112", "note": "Its own metals are SnZn2.", "r²SCAN": 0.66, "HSE06": 0.71, "DD-PBE0": 0.7, "HISS": 0.67, "HSE06, relaxed": 0.72}, {"member": "cell 4, site 98", "note": "Its own metals are SnZn2.", "r²SCAN": 0.68, "HSE06": 0.71, "DD-PBE0": 0.72, "HISS": 0.74, "HSE06, relaxed": 0.7}, {"member": "cell 5, site 130", "note": "Its own metals are SnZn2.", "r²SCAN": 0.59, "HSE06": 0.64, "DD-PBE0": 0.65, "HISS": 0.73, "HSE06, relaxed": 0.64}, {"member": "cell 5, site 136", "note": "Its own metals are SnZn.", "r²SCAN": 0.35, "HSE06": 0.35, "DD-PBE0": 0.36, "HISS": 0.4, "HSE06, relaxed": 0.35}, {"member": "cell 5, site 95", "note": "Its own metals are SnZn.", "r²SCAN": 0.94, "HSE06": 1.07, "DD-PBE0": 1.11, "HISS": 1.26, "HSE06, relaxed": 1.07}, {"member": "cell 6, site 121", "note": "Its own metals are Zn3.", "r²SCAN": 0.45, "HSE06": 0.42, "DD-PBE0": 0.43, "HSE06, relaxed": 0.42}, {"member": "cell 6, site 147", "note": "Its own metals are SnZn2.", "r²SCAN": 0.36, "HSE06": 0.38, "DD-PBE0": 0.37, "HISS": 0.4, "HSE06, relaxed": 0.38}, {"member": "cell 6, site 82", "note": "Its own metals are SnZn2.", "DD-PBE0": 0.45, "HISS": 0.55, "HSE06, relaxed": 0.43}]}, {"quantity": "the barrier of the lowest hop found at charge −1 (from H on metal to a hydroxyl), in eV", "methods_and_checks": ["Plane-wave PAW DFT, in periodic amorphous cells of 52 to 72 metal atoms that a learned potential quenched and r²SCAN relaxed. r²SCAN found the structures, and the hybrids are single points there. DD-PBE0 has 1/ε∞ of exact exchange, and HISS is a double range-separated hybrid. \"HSE06, relaxed\" is no single point, but has each structure converged again in HSE06. At each charge DFT relaxed starting structures about the site, and for a full shell that stayed there a learned potential proposed more. The lowest form at the site was taken, which needn't be the lowest in the cell. Where hops were searched, it then settled, step by step, into any lower minimum that it reaches with its electrons kept, either over less than 0.2 eV or, if that minimum is no hop away, by a way no higher than its lowest hop. Values are for the settled form unless they say otherwise. H was searched throughout one sphere, of radius 3.5 Å about an O, so its forms lie at different places. At +1 it's a hydroxyl. At −1 it was searched as H⁻ on metal, and separately as a hydroxyl beside two electrons that metals trap within 4.2 Å of the H, and a level takes the lower of those in each method unless it says otherwise. That second search mostly began by drawing two metals together as the O between them made way, or by making room for a lone pair on any Sn, Sb or Ge. It had no learned potential, hops or settling, so how fast its form arises is unknown, and charge 0 wasn't started from it. A hop moves an O or H by over 1.5 Å to another site, or changes what an H is bonded to. It keeps any trapped electrons at every minimum and saddle on its way, and in r²SCAN has a barrier back of at least 0.15 eV. Its barrier is r²SCAN's highest saddle over the start, with no zero-point energy or correction for images. Where it has several, those within 0.1 eV of that one were tested too, and some lower ones, as where its prefactor is large. Its rate adds the waiting time over any of them that lengthens the wait by a quarter or more in some method. An untested one may still be the slowest. A rate is along that one way, and counts no time in any minimum but the start. A hop's end may fall further. A single hop may be undone, so these aren't the activation energies of diffusion. A hop is a site's lowest of its sort in r²SCAN, even where the defect would sooner ionise. A site has no value where none of that sort was converged, and may have none where its search suggests a lower one, so those that have one needn't be typical. Nor has it one in a method in which the hop is shallow, with a filled level at its start or a counted saddle over the conduction edge or within 0.3 eV of it. A random sample of defects was repeated, across some tens of amorphous oxides of In or Sn with various other cations. Against the RPA at the same structures, 227 barriers differed by 14% of their mean in r²SCAN, 8% in HSE06, 7% in DD-PBE0 and 18% in HISS (root mean squares). On average r²SCAN's were 7% lower, and HISS's 7% higher. The following tests are of the same methods in amorphous In–Ga–Zn oxides, and not in this film. Converged again in cells eight times as large, in r²SCAN at the lower cutoff, 61 barriers moved by 0.10 eV (root mean square; 12% of their mean), and most where the defect rearranges the film widely. Nine more had saddles whose filled level lay over r²SCAN's conduction edge or within 0.3 eV of it, and at least four of those ionised. Even with their electrons kept at the defect, the nine fell by 25% on average (17% in HSE06 at those structures), and two by over 75%. Nothing that this method gives for defects in this film has been checked against measurements. Against six measured amorphous oxides with Sn or Mg, HSE06's gaps were on average 31% too narrow, and HISS's and DD-PBE0's 12 and 15% off (root mean squares). What follows is of the same method in oxides of In, Ga and Zn alone. We found no measurement of single hops in a film, or of H⁻'s, so only H⁺'s long-range diffusion was tested. For H⁺ in crystalline In₂O₃, HSE06's diffusivity at 450 °C was 6 times the measured one, within our bar of 30 times, but its activation energy was 44% (0.21 eV) too high, which misses our bar of 25%. In amorphous InGaZnO₄, HSE06's diffusivity (a geometric mean of eight cells) was off from four measured ones by a factor of 12 (from the logarithms' root mean square), within the bar of 30, being about 12 times too low at 100 °C and 19 times too high at 400. Its activation energy was 54% (0.44 eV) over the slope through those four, which misses the bar of 25%, and the other methods' were 46 to 68% over. The search was widened after the first comparison, in which HSE06 had a factor of 14 and 61%. The four are from one study, by way of a later paper's figure, of films rich in H whose ratio we took to be 1:1:1, and don't lie on one line: deuterium's slope up to 200 °C is 0.89 eV, and H's from 300 °C is 1.29. In crystalline ZnO, where we set no bar as measured slopes disagree, HSE06's diffusivity at 300 °C was about 85 times two measured ones, which traps may lower. Models of films' anneals and transistors' drift that were built on like calculations have missed their tests against measurements."], "members": [{"member": "cell 1, site 134", "note": "Its own metals are Zn2.", "r²SCAN": 1.08, "HSE06": 1.19, "DD-PBE0": 1.23, "HISS": 1.56, "HSE06, relaxed": 1.18}, {"member": "cell 1, site 77", "note": "Its own metals are Zn2.", "r²SCAN": 0.88, "HSE06": 0.91, "DD-PBE0": 0.93, "HISS": 1.04, "HSE06, relaxed": 0.89}, {"member": "cell 2, site 92", "note": "Its own metals are SnZn.", "r²SCAN": 0.59, "HSE06": 0.66, "DD-PBE0": 0.7, "HISS": 0.95, "HSE06, relaxed": 0.66}, {"member": "cell 4, site 106", "note": "Its own metals are SnZn. In r²SCAN it would probably ionise first.", "r²SCAN": 1.08, "HSE06": 1.11, "DD-PBE0": 1.12, "HISS": 1.21, "HSE06, relaxed": 1.11}, {"member": "cell 4, site 98", "note": "Its own metals are Zn3.", "HSE06": 0.47, "DD-PBE0": 0.48, "HISS": 0.45, "HSE06, relaxed": 0.47}, {"member": "cell 5, site 136", "note": "Its own metals are Sn.", "r²SCAN": 0.7, "HSE06": 0.77, "DD-PBE0": 0.81, "HISS": 1.03, "HSE06, relaxed": 0.76}, {"member": "cell 6, site 147", "note": "Its own metals are SnZn.", "r²SCAN": 0.57, "HSE06": 0.55, "DD-PBE0": 0.57, "HISS": 0.67, "HSE06, relaxed": 0.56}], "agreement": {"margin": 0.05, "all methods": {"on_each_member's_sign": {"agree": 7, "disagree": 0}, "on_each_pair's_order": {"agree": 18, "disagree": 0, "too_close_to_tell": 3}}, "DD-PBE0 against HSE06": {"on_each_member's_sign": {"agree": 7, "disagree": 0}, "on_each_pair's_order": {"agree": 21, "disagree": 0}, "mean_difference": 0.0257, "mean_absolute_difference_as_percent_of_the_mean_size": 3.2, "mean_absolute_difference_in_changes_between_members_as_percent_of_their_mean_size": 4.8}, "HISS against HSE06": {"on_each_member's_sign": {"agree": 7, "disagree": 0}, "on_each_pair's_order": {"agree": 20, "disagree": 0, "too_close_to_tell": 1}, "mean_difference": 0.179, "mean_absolute_difference_as_percent_of_the_mean_size": 22.8, "mean_absolute_difference_in_changes_between_members_as_percent_of_their_mean_size": 47.9}, "HSE06, relaxed against HSE06": {"on_each_member's_sign": {"agree": 7, "disagree": 0}, "on_each_pair's_order": {"agree": 21, "disagree": 0}, "mean_difference": -0.00429, "mean_absolute_difference_as_percent_of_the_mean_size": 0.9, "mean_absolute_difference_in_changes_between_members_as_percent_of_their_mean_size": 3.4}, "r²SCAN against HSE06": {"on_each_member's_sign": {"agree": 6, "disagree": 0}, "on_each_pair's_order": {"agree": 13, "disagree": 0, "too_close_to_tell": 2}, "mean_difference": -0.0483, "mean_absolute_difference_as_percent_of_the_mean_size": 6.4, "mean_absolute_difference_in_changes_between_members_as_percent_of_their_mean_size": 17.3}}}]}